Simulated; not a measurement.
{"formula": "Y6Zn5Al", "space_group": "Cmmm", "property": "optical response and colour of a metal", "method": {"name": "r²SCAN", "program": "dft", "known_error": "In our tests on 21 metals, its reflectance near 633 nm missed the measured one by 4 percentage points in the median, but by 19 to 28 in copper, TiN and AuAl₂, and in an earlier test by 38 in VN."}, "notes": ["The spectrum is that of independent particles, without local fields or spin–orbit coupling. The free electrons' damping isn't calculated, but taken as 0.1 eV. The transitions between bands are smeared by 0.1 eV, and their lifetimes, which would smooth peaks and dips, are left out.", "A reflectance is a flat surface's at normal incidence, and the colour is that of its mirror reflection in daylight. They and ε are means over polarisations. The film is free-standing and has that mean ε, and the sunlight is AM1.5G. The sphere is far smaller than the wavelength, and a value for a range is a mean over photon energy.", "The lowest plasmon is taken as the first energy at which ε₁ rises through zero with an ε₂ under 2, or under 5 if that zero is sharp. The strongest peak of energy loss can lie far higher. Over 8 eV ε₁ often grazes zero, so the plasmon can be many eV wide, and another zero could have counted. Its energy hasn't been tested against measurement."], "structure": {"cell": {"a": 5.047, "b": 15.161, "c": 7.161}, "sites": [["Y", "4k", 0, 0, 0.2461], ["Y", "8n", 0, 0.3318, 0.2486], ["Zn", "2b", 0.5, 0, 0], ["Zn", "4i", 0, 0.1652, 0], ["Zn", "4j", 0, 0.1642, 0.5], ["Al", "2c", 0.5, 0, 0.5]], "relaxed_in": "r²SCAN", "starting_structure": "a calculated one from the Alexandria database"}, "values": {"unscreened_plasma_energy_of_free_electrons_eV": 3.5, "polarisation_of_plasmon_and_onset": "none, as they are those of the mean ε", "lowest_plasmon_eV": 12.87, "interband_onset_eV": null, "reflectance_percent": {"450 nm": 52, "550 nm": 51, "633 nm": 51, "650 nm": 51}, "permittivity_at_633_nm": {"ε1": 3.5, "ε2": 20}, "interband_ε2": {"0.5 eV": 12, "0.75 eV": 7.8, "1 eV": 10, "1.25 eV": 19, "1.5 eV": 22, "2 eV": 20, "3 eV": 14, "5 eV": 4.7}, "colour_CIELAB": {"L*": 77, "a*": 0, "b*": -1, "C*": 1}, "sunlight_absorbed_by_an_opaque_piece_percent": 47, "daylight_through_a_10_nm_film_percent": 24, "width_of_hyperbolic_range_eV": 0.0, "absorption_of_a_small_sphere_in_water_um2_per_um3": {"400 to 700 nm": 15, "700 to 1350 nm": 5.4}, "mean_interband_ε2_from_800_to_2500_nm": 14}, "ground_state": {"method": "r²SCAN", "program": "dft", "energy_above_hull_meV_per_atom": 4, "magnetic_order": "none"}, "notes_on_the_results": {"notes": ["The mean ε₁ first rises through zero at 0.89 eV, but with an ε₂ of 10 that is too damped to count as a plasmon. The lowest zero that is sharp, or has little loss, is the plasmon at 12.87 eV.", "Up to 8 eV, the mean ε₂ of the transitions between bands has local peaks of 22 at 1.6 eV and 7.0 at 6.5 eV. It is already over 1 at 0.3 eV, the lowest energy that is looked at, so no onset is given. A clear window, in which it stays under 1 just above the plasmon, is looked for only where the plasmon lies under 5 eV.", "Between 0.5 and 5 eV, a small sphere of it in water absorbs with its most prominent peak at 0.85 eV, where its cross-section for each volume is 8.7 μm² per μm³ and ε is −3.2 + 10i for the polarisation that absorbs most. By 5 eV that cross-section has risen further, to 109. The sphere's plasmon needs ε₁ near −3.5 and a small ε₂."]}, "run_times": {"this_property": ["r²SCAN single point with independent-particle optics (12 atoms, 216 k-points, 108-point k-mesh for the optics, 174 bands, k·p interpolation between the k-points): 2.0 min on 4 vCPUs (AMD EPYC)."]}}